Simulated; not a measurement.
{"formula": "SnWO4", "space_group": "Cmmm", "property": "magnetic ordering temperature, exchange couplings and magnons", "method": {"name": "r²SCAN linear response, with a classical Monte Carlo", "program": "The DFT code and UppASD 6.0.2", "known_error": "On insulators it came within a fifth of the measured ordering temperature for 10 of 16 in our first test, but within a quarter for only 3 of 11 in a second, where it gave 0.5 to 5 times the measured one."}, "notes": ["These values belong to the calculated collinear order, which may well not be the real one, and another order would have others.", "The spins are turned slightly, with all the electrons free to relax, and the energy is mapped on E = −Σ J e·e over pairs of unit vectors, so a positive J favours parallel spins.", "The response is on a k-mesh of 384 points, with 252 empty bands and a smearing of 0.1 eV.", "The model leaves out anisotropy, which can hold a collinear order against a small gain.", "The Curie–Weiss temperature is much rougher than an ordering temperature, and can have the wrong sign where couplings compete.", "A coupling's neighbours are the number of such pairs that an atom of its first site has, on average.", "With the same couplings, quantum spins S would have mean-field and Curie–Weiss temperatures (S + 1)/S times as large as these classical ones.", "The values leave out spin–orbit coupling.", "The remaining notes are on the crystal's structure and ground state.", "The ground state's two gaps alone don't show whether spin–orbit coupling has inverted the bands.", "r²SCAN can choose the wrong magnetic order, or give one to a crystal that really has none."], "caution": "Some of these results are doubtful; see the notes after them.", "structure": {"cell": {"a": 7.02, "b": 6.753, "c": 5.949}, "sites": [["Sn", "2a", 0, 0, 0], ["Sn", "2d", 0, 0, 0.5], ["W", "4l", 0, 0.5, 0.2796], ["O", "4g", 0.3085, 0, 0], ["O", "4h", 0.2834, 0, 0.5], ["O", "8n", 0, 0.2068, 0.253]], "relaxed_in": "r²SCAN", "starting_structure": "a calculated one from the Alexandria database"}, "values": {"neel_temperature_K": null, "mean_field_temperature_K": null, "curie_weiss_temperature_K": -528, "model_keeps_the_order": false, "magnon_bandwidth_meV": null, "mean_spins_with_what_they_induce_μB": {"W": 0.37}, "chief_couplings": [{"pair": "W–W", "distance_Å": 2.62, "neighbours": 1, "spins": "opposed", "J_meV": -166.7}, {"pair": "W–W", "distance_Å": 3.33, "neighbours": 1, "spins": "parallel", "J_meV": 4.2}, {"pair": "W–W", "distance_Å": 4.87, "neighbours": 4, "spins": "opposed", "J_meV": 1.3}, {"pair": "W–W", "distance_Å": 5.53, "neighbours": 4, "spins": "parallel", "J_meV": 1.7}, {"pair": "W–W", "distance_Å": 5.95, "neighbours": 2, "spins": "opposed", "J_meV": 2.9}]}, "ground_state": {"method": "r²SCAN", "program": "dft", "energy_above_hull_meV_per_atom": 181, "magnetic_order": "antiferromagnetic"}, "notes_on_the_results": {"notes": ["In this calculation it has a gap of only 0.08 eV. That is judged on a k-mesh, between whose points so narrow a gap may close.", "All of one atom's couplings add up to: W +167 meV. In such a sum each counts as positive where it favours this order. The model fades them out between 7 and 14 Å, and each sum is of the faded ones, though the chief couplings are given whole. In the model, parallel spins lie 152 meV per spin above this order, with the structure held.", "Cooled in UppASD, the model ends in a spiral or canted state, 2.3 meV per spin below this order. That gain is 2.7% of the cooled state's energy. In that state the W–W pairs at 4.87 Å that are opposed in this order have a mean cosine of −0.13, and the W–W pairs at 5.53 Å that are parallel in this order have a mean cosine of +0.13.", "In a classical Monte Carlo (UppASD) it is disordered even at a twenty-fifth of the 663 K of mean field, so no ordering temperature or magnons are given. Its couplings of over a twentieth of the strongest join the spins only into small groups.", "The remaining notes are on the crystal's structure and ground state.", "The crystal's relaxation began in space group Cmmm with 6 atoms in the primitive cell, and didn't keep that symmetry.", "Another structure of this formula, a measured one (COD 9007595) in space group Pnna, lies 179 meV per atom below the crystal.", "Against the structure on which the magnetic orders were first compared, the lowest one's relaxation strains the crystal by up to 3.0% and shifts atoms by up to 0.18 Å.", "In r²SCAN, a gap as narrow as this crystal's is often half the real one, or less."]}, "run_times": {"this_property": ["r²SCAN single point (24 atoms, 72 k-points, spin-polarised, light settings): 9 s on 16 vCPUs (AMD EPYC).", "r²SCAN single point with exchange couplings (24 atoms, 384 k-points, spin-polarised): 35 min on 32 vCPUs (AMD EPYC).", "UppASD, classical Heisenberg Monte Carlo temperature scan with the model's ground state (4 spins and 324 couplings per cell, supercells of some thousands of spins): 26 s on 16 vCPUs (AMD EPYC).", "Together these used 19 vCPU-hours."]}}